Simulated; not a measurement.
{"formula": "Sr2Ni5Cu5", "space_group": "Pmmm", "property": "plasma frequency and Fermi velocity", "method": {"name": "r²SCAN", "program": "The DFT code and BoltzTraP2 26.3.1", "known_error": "In our tests on 28 metals, its plasma frequencies missed the measured ones by 13% in the median and were mostly too high, most of all in the magnets Fe and FeSn, at 1.7 and 2.6 times the measured."}, "notes": ["BoltzTraP2 interpolated the bands from 3536 irreducible k-points. The sums over the Fermi surface are at 300 K, without spin–orbit coupling. The plasma frequency is Drude's, unscreened. All electrons are taken to have one mean free path λ, which isn't calculated. Correlations that make electrons heavier are left out.", "These are the figures of the magnetic order that is given, and can change much with that order."], "caution": "The crystal's structure or ground state is in some doubt; see the notes after the results.", "structure": {"cell": {"a": 3.932, "b": 5.149, "c": 8.722}, "sites": [["Sr", "1a", 0, 0, 0], ["Sr", "1g", 0, 0.5, 0.5], ["Ni", "1d", 0.5, 0, 0.5], ["Ni", "2q", 0, 0, 0.3442], ["Ni", "2r", 0, 0.5, 0.1637], ["Cu", "1f", 0.5, 0.5, 0], ["Cu", "4v", 0.5, 0.2491, 0.2523]], "relaxed_in": "r²SCAN", "starting_structure": "a calculated one from the Alexandria database"}, "values": {"plasma_frequency_eV": 3.66, "rms_fermi_velocity_1e5_m_per_s": 3.6, "resistivity_times_mean_free_path_1e-16_ohm_m2": 15.0, "lowest_plasma_frequency_eV": 3.36, "highest_plasma_frequency_eV": 3.85, "resistivity_times_mean_free_path_along_best_axis_1e-16_ohm_m2": 13.6, "resistivity_times_mean_free_path_along_worst_axis_1e-16_ohm_m2": 17.7, "spin_polarisation_of_current_percent": 26}, "ground_state": {"method": "r²SCAN", "program": "dft", "energy_above_hull_meV_per_atom": 43, "magnetic_order": "ferromagnetic", "kind_of_order_is_decided_in_this_method": false}, "notes_on_the_results": {"notes": ["The plasma frequency is 3.85 eV along a, 3.75 along c and 3.36 along b, with a root mean square of 3.66.", "The resistivity times λ is 13.6 × 10⁻¹⁶ Ω m² along a, 14.3 along c and 17.7 along b, with a harmonic mean of 15.0.", "The mean plasma frequency is 2.91 eV for the majority spin and 2.22 eV for the minority spin, which add in squares. In these sums the two spins have 0.20 and 0.38 states per eV and atom, with root-mean-square velocities of 4.92 and 2.69 × 10⁵ m/s. With one relaxation time, the current's spin polarisation is 26%, in favour of the majority spin.", "The remaining notes are on the crystal's structure and ground state.", "Another structure of this formula, one from Alexandria in space group Pmmm too but with its atoms arranged differently, lies 30 meV per atom below the crystal.", "The magnetic order is undecided, since the lowest states are too close to rank with confidence. DFT often gives a metal weak moments that the real one lacks, so this one's may not be real."]}, "run_times": {"this_property": ["r²SCAN single point with band energies, 22 runs (12 atoms, 504 k-points, spin-polarised): from 44 s (bands at 338 k-points) to 2.2 min (bands at 320 k-points) on 16 vCPUs, summing to 25 min.", "BoltzTraP2, band interpolation and Boltzmann transport, 4 runs (12 atoms): from 10 s (19 bands, 90 irreducible k-points) to 26 s (20 bands, 1,350 irreducible k-points) on 4 vCPUs (AMD EPYC), summing to 68 s.", "BoltzTraP2, band interpolation and Boltzmann transport (12 atoms, 20 bands, 3,536 irreducible k-points): 43 s on 32 vCPUs (AMD EPYC).", "Together these used 7.2 vCPU-hours."]}}